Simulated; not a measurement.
{"formula": "In3AlAs4", "space_group": "P-43m", "property": "a dopant's or impurity's charge states, levels and formation energy", "of": {"defect": "Au on In's site"}, "series": ["Guests on In's site in In3AlAs4 (P-43m)", "Au on In's site in different crystals"], "results": {"r²SCAN+rVV10": {"method": {"name": "r²SCAN+rVV10 supercell at one k-point, searched from several starting structures in PBEsol, corrected for its size, and set against HSE06's band edges, with the energies of the states that are stable or nearly so from a larger supercell of 96 atoms at four k-points", "program": "VASP 6.6.1 for the supercells and the alignment of the band edges, and our DFT code for the host's permittivities, gap in HSE06 and competing phases, with our own scripts for the search, the relaxations and the size correction", "known_error": "As it's run here, against 33 measured levels of 4d and 5d metals on a site (21 in Si or Ge), this method was 0.18 eV off on average, or 14% of the gap (35% at worst), and mostly too high, where guessing mid-gap is 26% off. Any that it didn't find in the gap (5) count as at its edge. That passed our mark. The tests of the method as it's run here weren't blind: the calculation, and our rules for which values count, were refined after results on those cases had been seen, though nothing was fitted to them. Formation energies were checked only for 8 interstitial 3d metals in Si, and were 0.43 eV (16%) from measured ones on average, and mostly too low.", "formation_energies": "They are VASP's, all raised by 0.06 eV, which is our DFT code's difference from it on single points at a charge of 0, each with its own elements. That is because VASP's PAW files here are lighter."}, "values": {"host_band_gap_in_HSE06_eV": 1.04, "stable_charges": [0, -1, -2], "transition_levels": [{"charges": "0/-1", "above_valence_band_eV": 0.61, "below_conduction_band_eV": 0.43}, {"charges": "-1/-2", "above_valence_band_eV": 1.02, "below_conduction_band_eV": 0.02}], "formation_energy_with_fermi_level_at_valence_band_top_eV": {"+1": 1.53, "0": 1.46, "-1": 2.06, "-2": 3.08}, "formation_energy_with_fermi_level_in_mid_gap_eV": 1.46, "growth_for_these_energies": {"favours_the_defect": "most", "chemical_potentials_from_elements_at_0_K_eV": {"Au": 0.0, "In": -0.69}, "in_equilibrium_with": ["the phases into which the crystal would decompose, in its place", "elemental Au", "solid Au₂As₃ (structure by analogy)", "solid InAs from the Materials Project"]}, "unpaired_electrons": {"0": 0, "-1": 1, "-2": 0}, "capture_of_a_carrier": {"check_of_the_relaxation_energy": {"method": "r²SCAN+rVV10 in VASP, on its own structures, corrected for each cell's size", "in_the_first_supercell_at_one_k_point_eV": 0.08, "in_96_atoms_with_four_k_points_eV": 0.08}, "charge_before": -1, "captures": "hole", "zero_phonon_line_eV": 0.61, "relaxation_energy_eV": 0.08, "mean_phonon_energy_meV": null, "huang_rhys_factor": null, "classical_barrier_to_nonradiative_capture_eV": null, "emission_peak_if_radiative_eV": 0.52, "emission_width_at_300_K_eV": 0.16}}, "bader_charges": {"method": "Bader's partition of r²SCAN+rVV10's density in our DFT code, on VASP's structures and spins, in units of e. They are usually much smaller than formal charges.", "by_the_cell's_charge": {"0": {"guest": -0.2, "atom_that_it_replaces": 0.84, "nearest_neighbours": [{"element": "As", "count": 4, "mean_charge": -0.89, "in_the_perfect_crystal": -1.15}]}, "−1": {"guest": -0.23, "atom_that_it_replaces": 0.84, "nearest_neighbours": [{"element": "As", "count": 4, "mean_charge": -0.95, "in_the_perfect_crystal": -1.15}]}, "−2": {"guest": -0.29, "atom_that_it_replaces": 0.84, "nearest_neighbours": [{"element": "As", "count": 4, "mean_charge": -1.01, "in_the_perfect_crystal": -1.15}]}}}, "second_code": {"method": "Our DFT code repeated the stable states in r²SCAN+rVV10 as single points on VASP's structures and spins, with its own PAW files and its own energies of the elements. It then searched each for a lower electronic state, with the spin free and the atoms held. The structures, the band edges, any change in a larger supercell and any hydrogen-like estimate are taken from the first calculation, so those aren't checked.", "levels_above_valence_band": {"(0/−1)": {"VASP_eV": 0.61, "dft_eV": 0.6, "difference_as_percent_of_the_gap": -0.2}, "(−1/−2)": {"VASP_eV": 1.02, "dft_eV": 1.02, "difference_as_percent_of_the_gap": -0.2}}, "formation_energy_from_the_elements_in_mid_gap": {"VASP_eV": 2.09, "dft_eV": 2.15, "difference_as_percent": 2.7}, "search_by_charge": {"0": "It found no state more than 0.05 eV lower.", "−1": "It found no state more than 0.05 eV lower.", "−2": "It found no state more than 0.05 eV lower."}}, "g0w0": {"method": "Our DFT code ran G₀W₀ from r²SCAN, without spin–orbit coupling, on the host's own cell, with a k-mesh of 3×3×3, and on the defect's closed shells, with the supercell's 48 sites and one k-point. A closed shell's quasiparticle gives the level with the atoms held, and our own code corrects that for the cell's size, taking its charge as a point. VASP's energy of the relaxation that follows is added where an electron leaves, and subtracted where one arrives. A level that takes several electrons at once is the mean of its steps. These levels weren't converged in the cell's size or checked against measurements, and a d or f level can depend strongly on the functional from which G₀W₀ starts.", "host's_gap_eV": 1.07, "levels": {"(0/−1)": {"r²SCAN+rVV10's_level_as_percent_of_HSE06's_gap": 58, "G₀W₀'s_level_above_its_valence_band_eV": 0.64, "as_percent_of_its_gap": 60, "steps": [{"from_charge": 0, "to_charge": -1, "G₀W₀'s_level_with_the_atoms_held_eV": 0.64, "r²SCAN+rVV10's_relaxation_energy_eV": 0.09, "change_in_a_larger_supercell_eV": 0.1}]}, "(−1/−2)": {"r²SCAN+rVV10's_level_as_percent_of_HSE06's_gap": 98, "G₀W₀'s_level_above_its_valence_band_eV": 1.01, "as_percent_of_its_gap": 95, "steps": [{"from_charge": -2, "to_charge": -1, "G₀W₀'s_level_with_the_atoms_held_eV": 0.81, "r²SCAN+rVV10's_relaxation_energy_eV": 0.11, "change_in_a_larger_supercell_eV": 0.09}]}}}}, "HSE06": {"method": {"name": "HSE06 supercell at one k-point, with the atoms relaxed from where r²SCAN+rVV10 left them after a search in PBEsol, and corrected for its size, with r²SCAN+rVV10's changes of energy in a larger supercell of 96 atoms at four k-points", "program": "Our DFT code, after the semilocal runs in VASP 6.6.1, with our own scripts for the search, the relaxations and the size correction", "known_error": "As it's run here, against 33 measured levels of 4d and 5d metals on a site (21 in Si or Ge), this method was 0.12 eV off on average, or 10% of the gap (32% at worst), and mostly too high, where guessing mid-gap is 26% off. Any that it didn't find in the gap (6) count as at its edge. That passed our mark. The tests of the method as it's run here weren't blind: the calculation, and our rules for which values count, were refined after results on those cases had been seen, though nothing was fitted to them."}, "values": {"host_band_gap_eV": 1.04, "stable_charges": [0, -1, -2], "transition_levels": [{"charges": "0/-1", "above_valence_band_eV": 0.55, "below_conduction_band_eV": 0.49}, {"charges": "-1/-2", "above_valence_band_eV": 0.97, "below_conduction_band_eV": 0.06}], "capture_of_a_carrier": {"check_of_the_relaxation_energy": {"method": "r²SCAN+rVV10 in VASP, on its own structures, corrected for each cell's size", "in_the_first_supercell_at_one_k_point_eV": 0.08, "in_96_atoms_with_four_k_points_eV": 0.08}, "charge_before": -1, "captures": "hole", "zero_phonon_line_eV": 0.55, "relaxation_energy_eV": 0.1, "mean_phonon_energy_meV": null, "huang_rhys_factor": null, "classical_barrier_to_nonradiative_capture_eV": null, "emission_peak_if_radiative_eV": 0.45, "emission_width_at_300_K_eV": 0.17}}, "second_code": {"method": "For a random sample, VASP repeated this study in HSE06 with its own PAW files, from the same structures of r²SCAN's, which it relaxed. It shares the host's gap, the step from the supercell's k-point to the valence-band top, the permittivity and r²SCAN's changes in a larger supercell. It tried only the spins that r²SCAN had, and made no search for a lower state.", "levels_above_valence_band": {"(0/−1)": {"dft_eV": 0.55, "VASP_eV": 0.55, "difference_as_percent_of_the_gap": 0.3}, "(−1/−2)": {"dft_eV": 0.97, "VASP_eV": 0.98, "difference_as_percent_of_the_gap": 0.8}}, "formation_energy_from_the_elements_in_mid_gap": {"dft_eV": 2.1, "VASP_eV": 2.11, "difference_as_percent": 0.6}}}, "DD-RSH-CAM": {"method": {"name": "DD-RSH-CAM supercell at one k-point, with the atoms relaxed from where r²SCAN+rVV10 left them after a search in PBEsol, and corrected for its size, with r²SCAN+rVV10's changes of energy in a larger supercell of 96 atoms at four k-points", "program": "Our DFT code, after the semilocal runs in VASP 6.6.1, with our own scripts for the search, the relaxations and the size correction", "known_error": "As it's run here, against 31 measured levels of 4d and 5d metals on a site (21 in Si or Ge), this method was 0.17 eV off on average, or 13% of the gap (32% at worst), and mostly too high, where guessing mid-gap is 25% off. Any that it didn't find in the gap (6) count as at its edge. That passed our mark. It gave no value for 2 more. The tests of the method as it's run here weren't blind: the calculation, and our rules for which values count, were refined after results on those cases had been seen, though nothing was fitted to them."}, "values": {"host_band_gap_eV": 1.15, "stable_charges": [0, -1, -2], "transition_levels": [{"charges": "0/-1", "above_valence_band_eV": 0.58, "below_conduction_band_eV": 0.57}, {"charges": "-1/-2", "above_valence_band_eV": 1.0, "below_conduction_band_eV": 0.16}], "capture_of_a_carrier": {"check_of_the_relaxation_energy": {"method": "r²SCAN+rVV10 in VASP, on its own structures, corrected for each cell's size", "in_the_first_supercell_at_one_k_point_eV": 0.08, "in_96_atoms_with_four_k_points_eV": 0.08}, "charge_before": -1, "captures": "hole", "zero_phonon_line_eV": 0.58, "relaxation_energy_eV": 0.1, "mean_phonon_energy_meV": null, "huang_rhys_factor": null, "classical_barrier_to_nonradiative_capture_eV": null, "emission_peak_if_radiative_eV": 0.48, "emission_width_at_300_K_eV": 0.17}}, "second_code": {"method": "For a random sample, VASP repeated this study in DD-RSH-CAM with its own PAW files, from the same structures of r²SCAN's, which it relaxed. It shares the host's gap, the step from the supercell's k-point to the valence-band top, the permittivity and r²SCAN's changes in a larger supercell. It tried only the spins that r²SCAN had, and made no search for a lower state.", "levels_above_valence_band": {"(0/−1)": {"dft_eV": 0.58, "VASP_eV": 0.56, "difference_as_percent_of_the_gap": -2.2}, "(−1/−2)": {"dft_eV": 1.0, "VASP_eV": 1.0, "difference_as_percent_of_the_gap": 0.4}}}}}, "formation_energy_from_the_elements_in_mid_gap": {"about": "The guest comes from its element at 0 K, and any atom that it replaces returns to its own, so no compound limits their chemical potentials. The Fermi level is in the middle of HSE06's gap, and each method has its own lowest charge there. The elements have r²SCAN's structures and magnetic orders in each method, but for weak moments and moves worth under 0.05 eV, and any change that r²SCAN found in a larger supercell is added in each. Unless it's noted otherwise, the r²SCAN and rev-vdW-DF2 values are VASP's, shifted by our DFT code's difference from it on single points in r²SCAN. The HSE06 value comes from the same code and supercells as its levels, with no dispersion forces. The rev-vdW-DF2 value comes from single points in VASP on r²SCAN's structures and spins, at each charge within 0.5 eV of the lowest in r²SCAN. HSE06's and rev-vdW-DF2's formation energies haven't been checked against measurements.", "r²SCAN+rVV10": {"program": "VASP, shifted towards our DFT code", "charge": 0, "energy_eV": 2.15}, "HSE06": {"program": "our DFT code", "charge": 0, "energy_eV": 2.1, "by_charge_with_fermi_level_at_valence_band_top_eV": {"0": 2.1, "−1": 2.65, "−2": 3.62}}, "rev-vdW-DF2": {"program": "VASP, shifted towards our DFT code", "charge": 0, "energy_eV": 1.61}, "agreement": {"on_the_sign": "they agree", "spread_eV": 0.54, "spread_as_percent_of_the_mean_size": 28}}, "explaining_quantities": {"about": "These are for the first supercell, and the charges that came out stable, except those whose energy is only an estimate. Each functional relaxes from the last one's structure, and stops once it's predicted to gain under 8 meV more (16 in r²SCAN, after its first step), so distances may be a few hundredths of an Å off its own minimum, or still the last one's. One k-point can split bonds that should be equal, by as much as 6% for a soft centre in a narrow gap, and so a splitting of that size doesn't show a real distortion. A guest's move off its site may be false too. Orbitals are Kohn–Sham ones at the supercell's one k-point, which misses the band edges, and count from that functional's own valence-band top with no correction for the cell's charge, so they aren't transition levels. The nearest atoms needn't all be bonded.", "host_band_edges_on_r²SCAN+rVV10's_structure_with_the_mean_potentials_aligned": {"r²SCAN+rVV10": {"valence_band_top_eV": 0.0, "conduction_band_bottom_eV": 0.74}, "HSE06": {"valence_band_top_eV": -0.17, "conduction_band_bottom_eV": 0.87}}, "host_static_permittivity_in_r²SCAN_principal_values": [13.6, 13.6, 13.6], "r²SCAN+rVV10": {"moments_and_shares": "within VASP's atomic spheres", "nearest_atoms_of_the_replaced_atom_Å": {"As": [2.62, 2.62, 2.62, 2.63]}, "by_charge": {"0": {"nearest_atoms_Å": {"As": [2.53, 2.53, 2.53, 2.54]}, "guest_off_its_site_Å": 0.01, "largest_move_of_a_host_atom_Å": 0.23, "the_cell's_moment_μB": 0, "highest_filled_orbital": {"eV": -0.22, "percent_on_the_guest": 18}, "lowest_empty_orbital": {"eV": 0.27, "percent_on_the_guest": 27}}, "-1": {"nearest_atoms_Å": {"As": [2.54, 2.54, 2.54, 2.54]}, "guest_off_its_site_Å": 0.0, "largest_move_of_a_host_atom_Å": 0.16, "the_cell's_moment_μB": 1, "moment_on_the_guest_μB": 0.17, "highest_filled_orbital": {"eV": 0.23, "percent_on_the_guest": 27}, "lowest_empty_orbital": {"eV": 0.49, "percent_on_the_guest": 30}}, "-2": {"nearest_atoms_Å": {"As": [2.51, 2.53, 2.53, 2.54]}, "guest_off_its_site_Å": 0.05, "largest_move_of_a_host_atom_Å": 0.13, "the_cell's_moment_μB": 0, "highest_filled_orbital": {"eV": 0.45, "percent_on_the_guest": 31}, "lowest_empty_orbital": {"eV": 2.2, "percent_on_the_guest": 1}}}}, "HSE06": {"moments_and_shares": "Hirshfeld's and Voronoi's, in our DFT code", "nearest_atoms_of_the_replaced_atom_Å": {"As": [2.62, 2.62, 2.62, 2.63]}, "by_charge": {"0": {"no_atom_moved_in_this_functional": true, "nearest_atoms_Å": {"As": [2.53, 2.53, 2.53, 2.54]}, "guest_off_its_site_Å": 0.01, "largest_move_of_a_host_atom_Å": 0.23, "the_cell's_moment_μB": 0, "highest_filled_orbital": {"eV": -0.29, "percent_on_the_guest": 10}, "lowest_empty_orbital": {"eV": 0.54, "percent_on_the_guest": 19}}, "-1": {"no_atom_moved_in_this_functional": true, "nearest_atoms_Å": {"As": [2.54, 2.54, 2.54, 2.54]}, "guest_off_its_site_Å": 0.0, "largest_move_of_a_host_atom_Å": 0.16, "the_cell's_moment_μB": 1, "moment_on_the_guest_μB": 0.23, "highest_filled_orbital": {"eV": 0.18, "percent_on_the_guest": 17}, "lowest_empty_orbital": {"eV": 0.78, "percent_on_the_guest": 21}}, "-2": {"no_atom_moved_in_this_functional": true, "nearest_atoms_Å": {"As": [2.51, 2.53, 2.53, 2.54]}, "guest_off_its_site_Å": 0.05, "largest_move_of_a_host_atom_Å": 0.13, "the_cell's_moment_μB": 0, "highest_filled_orbital": {"eV": 0.39, "percent_on_the_guest": 20}, "lowest_empty_orbital": {"eV": 2.54, "percent_on_the_guest": 1}}}}, "DD-RSH-CAM": {"moments_and_shares": "Hirshfeld's and Voronoi's, in our DFT code", "nearest_atoms_of_the_replaced_atom_Å": {"As": [2.62, 2.62, 2.62, 2.63]}, "by_charge": {"0": {"no_atom_moved_in_this_functional": true, "nearest_atoms_Å": {"As": [2.53, 2.53, 2.53, 2.54]}, "guest_off_its_site_Å": 0.01, "largest_move_of_a_host_atom_Å": 0.23, "the_cell's_moment_μB": 0, "highest_filled_orbital": {"eV": -0.28, "percent_on_the_guest": 9}, "lowest_empty_orbital": {"eV": 0.62, "percent_on_the_guest": 17}}, "-1": {"no_atom_moved_in_this_functional": true, "nearest_atoms_Å": {"As": [2.54, 2.54, 2.54, 2.54]}, "guest_off_its_site_Å": 0.0, "largest_move_of_a_host_atom_Å": 0.16, "the_cell's_moment_μB": 1, "moment_on_the_guest_μB": 0.21, "highest_filled_orbital": {"eV": 0.16, "percent_on_the_guest": 15}, "lowest_empty_orbital": {"eV": 0.84, "percent_on_the_guest": 19}}, "-2": {"nearest_atoms_Å": {"As": [2.53, 2.54, 2.54, 2.55]}, "guest_off_its_site_Å": 0.04, "largest_move_of_a_host_atom_Å": 0.12, "the_cell's_moment_μB": 0, "highest_filled_orbital": {"eV": 0.37, "percent_on_the_guest": 18}, "lowest_empty_orbital": {"eV": 2.57, "percent_on_the_guest": 1}}}}}, "structure": {"host": {"relaxed_in": "r²SCAN+rVV10", "relaxed_by": "our DFT code", "cell": {"a": 5.973}, "sites": [["In", "3c", 0, 0.5, 0.5], ["Al", "1a", 0, 0, 0], ["As", "4e", 0.2392, 0.2392, 0.2392]], "starting_structure": "an ordered model of a disordered alloy, made by putting other elements into a structure from the Materials Project or the Crystallography Open Database and relaxing it with the learned potential PET-OMat"}, "defect_in_r²SCAN+rVV10": {"supercell_vectors_Å": [[-5.973, -5.973, 5.973], [-5.973, 5.973, 5.973], [-5.973, 0.0, -11.945]], "the_16_nearest_atoms_from_the_guest_by_charge_Å": {"0": [["As", 1.24, -1.57, -1.56], ["As", 1.2, 1.58, 1.58], ["As", -1.23, -1.57, 1.57], ["As", -1.21, 1.58, -1.57], ["In", -2.85, -2.96, 0.0], ["In", 2.86, -2.96, 0.01], ["In", -2.87, 0.02, -2.95], ["In", 2.87, 0.02, 2.95], ["In", -2.86, -0.02, 2.97], ["In", -2.88, 2.94, -0.04], ["In", 2.89, 2.94, 0.04], ["In", 2.87, -0.02, -2.96], ["Al", 0.07, 3.06, -3.05], ["Al", 0.02, -3.06, -3.06], ["Al", -0.07, 3.06, 3.06], ["Al", -0.01, -3.06, 3.07]], "-1": [["As", 1.29, -1.55, -1.54], ["As", 1.27, 1.55, 1.56], ["As", -1.27, 1.55, -1.55], ["As", -1.29, -1.55, 1.55], ["In", -2.89, 0.03, -2.95], ["In", 2.9, 2.95, 0.05], ["In", 2.89, 0.03, 2.95], ["In", -2.9, 2.95, -0.04], ["In", 2.89, -0.04, -2.96], ["In", -2.9, -0.04, 2.96], ["In", -2.89, -2.97, 0.03], ["In", 2.89, -2.97, -0.02], ["Al", 0.02, 3.02, -3.02], ["Al", -0.03, 3.02, 3.03], ["Al", 0.04, -3.03, -3.03], ["Al", -0.04, -3.03, 3.04]], "-2": [["As", 1.33, 1.49, 1.53], ["As", -1.38, 1.47, -1.53], ["As", 1.3, -1.56, -1.51], ["As", -1.36, -1.56, 1.48], ["In", 2.9, 2.91, 0.04], ["In", 2.9, 0.0, 2.95], ["In", 2.9, -0.12, -2.96], ["In", -2.96, 2.91, -0.06], ["In", -2.96, -0.12, 2.93], ["Al", -0.01, 2.94, 2.97], ["Al", -0.06, 2.93, -2.98], ["In", 2.91, -3.02, -0.08], ["In", -2.97, 0.0, -2.96], ["In", -2.96, -3.01, 0.05], ["Al", -0.09, -3.04, 2.97], ["Al", 0.02, -3.04, -2.99]]}}}, "notes": {"on all the methods": ["Charges from +4 to −2 were calculated, in a supercell of 48 atoms whose images lie 10.3 Å apart. There, at one mean-value k-point, away from Γ, VASP relaxed 50 defect structures with PBEsol, and then, with r²SCAN+rVV10, the best at each charge that the defect held. A relaxation stops, often at its first step in the second functional, once it is predicted to gain under 4 meV more in the first or 8 meV in the second (16 after its first step), and that gain is counted. One that runs out of steps may have up to 50 meV left. The size correction (after Kumagai and Oba) uses a static permittivity of 13.6. Of the structures in PBEsol, 24 began from random distortions, at charges of +1, 0, −1 and −2. Where PBEsol left other forms near the best there, the lowest few were relaxed in r²SCAN+rVV10 too. That stage found no clearly lower state that is counted.", "An electron that might trap itself beside it wasn't sought.", "Only the nearest neighbours are listed, so longer bonds may be left out.", "Every value leaves out spin–orbit coupling, which in r²SCAN+rVV10 narrows the host's gap by 0.10 eV (14%). It is strong in the 5d shell of Au, so any level or spin that involves that shell is less sure.", "The host was relaxed with its symmetry kept. On a coarser k-mesh that both codes took, VASP's gap with the supercell's PAW files differs from our DFT code's in HSE06 by −0.013 eV (−1.3%), and in DD-RSH-CAM by −0.074 eV (−6.4%). The conduction-band bottom is set by our DFT code's gap, so depths below it from VASP's cells would change by as much against VASP's own.", "DD-RSH-CAM's share of exact exchange comes from the electronic permittivity in r²SCAN, and wasn't made self-consistent. Fitted to the screening in the random-phase approximation on r²SCAN's bands, its inverse range is 1.17 Å⁻¹.", "The search can still miss a lower structure. In 91 settled defects of a random sample, twelve further random starting structures at each charge that they held lowered the least energy at some Fermi level by over 0.1 eV in 11, in r²SCAN's first supercell. The median of those falls was 0.4 eV (17% of the gap), and the largest 1.9 eV. Counting unstable charges too, 27 of 424 states fell by over 0.1 eV. This record's values include no such further random structures.", "To scale any error here, 0.1 eV is 9.6% of this crystal's gap in HSE06. The tests and other runs of ours that the methods' notes cite mostly used earlier builds of the programs."], "on r²SCAN+rVV10": ["Aligned by the mean electrostatic potential, HSE06's valence-band top lies 0.17 eV below r²SCAN+rVV10's, and its conduction-band bottom 0.13 eV above r²SCAN+rVV10's, whose gap is 0.74 eV with the supercell's settings. Unless it is said below, a deep level stays put while those edges move, so its depth changes by that edge's shift.", "With r²SCAN+rVV10, VASP also relaxed the states that are stable or nearly so in a larger supercell, of 96 atoms whose images lie 14.6 Å apart, and corrected them likewise. That changed their energies by −0.19 eV at 0, −0.10 eV at −1 and 0.00 eV at −2. In that cell they and the perfect crystal were last relaxed with four k-points in place of one, which by itself changed their energies by up to 0.02 eV. One more state was run in that cell, but at a charge of +1, a carrier that was held in the first cell didn't stay localised there by our test, which can be too strict, so its energy is less sure. The results include those changes, while the structures and the relaxation that follows a capture are the first cell's. Any other charge takes the change of the nearest one that was repeated. Counting from the valence-band top, the first cell alone gave (0/−1) at 0.51 eV; (−1/−2) at 0.93 eV. A still larger cell might move the formation energy by up to as much again, either way.", "Where one more hole or electron leaves the structure and the other spins much as they were, the number of such carriers that are taken to move with their band edge grows by at most one, and beyond the stable charges it doesn't fall. ", "No positive state was found to be stable in the gap (though the crossing (+1/0) lies only 0.08 eV inside the valence band).", "At a charge of 0, it has 4 As at 2.53 Å, where In had 4 As at 2.63 Å. At a charge of −1, with one unpaired electron and 40% of the atoms' spin on one Au and one As, it has 4 As at 2.54 Å, where In had 4 As at 2.63 Å. At a charge of −2, it has 4 As at 2.51 to 2.54 Å, where In had 4 As at 2.63 Å.", "These energies put the crystal 8 meV per atom above its competing phases of other formulas, which is within the functional's error, so it is taken as level with them, which narrows the chemical potentials' range or fixes them.", "At a charge of −1 the defect can capture a hole from the valence-band top, which frees 0.61 eV. The atoms then move, by 1.9 amu^½ Å in mass-weighted distance, and give 0.08 eV to phonons, so the emission peaks at 0.52 eV. Of that relaxation, 0.03 eV is the correction for the cell's size, mostly for the ions' polarisation beyond it. The motion and its forces are only those within the cell. They relax too little within the cell for the phonons' energy to be told from noise, but by a classical estimate the band is 0.16 eV wide at half its height at 300 K. As it came, that energy is 21 meV, for a Huang–Rhys factor of 4.0, which is only for information. The two states' parabolas cross 0.80 eV up, which is the classical barrier to capture without light. Any error in HSE06's gap passes into these energies. This isn't the light of a transition within Au's own d or f shells, which wasn't calculated. With so little relaxation the barrier can't be told from noise either. In our tests of an earlier version of this method in GaN, emission peaks were 0.15 to 0.9 eV too low, or 4 to 26% of its gap.", "Where Au has a partly filled d or f shell, its levels are less sure, since r²SCAN misplaces such a shell. That near the conduction-band bottom, and at so high a charge, (−1/−2) may not lie in the gap at all, given the error of the correction for the cell's size.", "With the Fermi level at the valence-band top, the formation energy is 3.67 eV at a charge of +4 and 2.88 eV at +3. By these runs those charges are never stable, and in a larger cell the defect may not keep them.", "At a charge of +2, where it isn't stable, the last carriers may be the band's own, which only so small a cell holds near the defect. The level (−1/−2) lies inside r²SCAN's own conduction band, and would leave the gap if it moved with that edge to HSE06's.", "The chemical potentials rest on energies at 0 K in r²SCAN+rVV10, by our DFT code, of the elements, the host and any competing phases, each relaxed within its symmetry and searched for lower magnetic states in small cells. Those phases were picked from lists of known and predicted crystals by earlier calculations and learned potentials' estimates, so one may have been missed. Unmeasured cells that seem to be only the host with a little of the guest weren't counted.", "The potentials depend on a compound of which our lists have no measured structure. If it isn't really so stable, the defect would usually cost less."], "on HSE06": ["Our DFT code then relaxed the perfect cell and nine of the defect's structures in HSE06, on the same lattice but without dispersion forces. The perfect cell's atoms hardly moved. The valence-band top and the gap of 1.04 eV are HSE06's by our DFT code for the crystal's own cell, whose atoms were relaxed likewise, but on a k-mesh and with its symmetry kept. That hardly changed the gap.", "At each structure's end our DFT code searched for a lower electronic state, with the net spin free. The atoms were held in that search, so it can miss a state that is lower only once they have moved. For the states that count it found none more than 0.03 eV lower.", "With r²SCAN+rVV10, VASP also relaxed the states that are stable or nearly so in a larger supercell, of 96 atoms whose images lie 14.6 Å apart, and corrected them likewise. That changed their energies by −0.19 eV at 0, −0.10 eV at −1 and 0.00 eV at −2. In that cell they and the perfect crystal were last relaxed with four k-points in place of one, which by itself changed their energies by up to 0.02 eV. One more state was run in that cell, but at a charge of +1, a carrier that was held in the first cell didn't stay localised there by our test, which can be too strict, so its energy is less sure. HSE06 wasn't run in that cell, and its energies at those charges are given the same changes. Any other charge takes the change of the nearest one that was repeated.", "As the Fermi level rises through the gap, the defect's charge goes from 0 to −1, then −2. (0/−1) lies 0.55 eV above the valence-band top and 0.49 eV below the conduction-band bottom. (−1/−2) lies 0.97 eV above the valence-band top and 0.06 eV below the conduction-band bottom. No positive state was found to be stable in the gap (though the crossing (+1/0) lies only 0.17 eV inside the valence band).", "Counting from the valence-band top, the study from r²SCAN+rVV10's energies, in the same gap, has (0/−1) at 0.61 eV; (−1/−2) at 1.02 eV.", "At a charge of 0, it has 4 As at 2.53 Å, where In had 4 As at 2.63 Å. At a charge of −1, with one unpaired electron and 46% of the atoms' spin on one Au and two As, it has 4 As at 2.54 Å, where In had 4 As at 2.63 Å. At a charge of −2, it has 4 As at 2.51 to 2.54 Å, where In had 4 As at 2.63 Å.", "The defect's own relaxation in HSE06 gained 0.01 eV at +4, 0.01 eV at +3, 0.01 eV at +2, 0.00 eV at +1, 0.00 eV at 0, 0.00 eV at −1 and 0.00 eV at −2.", "At a charge of −1 the defect can capture a hole from the valence-band top, which frees 0.55 eV. The atoms then move, by 1.9 amu^½ Å in mass-weighted distance, and give 0.10 eV to phonons, so the emission peaks at 0.45 eV. Of that relaxation, 0.03 eV is the correction for the cell's size, mostly for the ions' polarisation beyond it. The motion and its forces are only those within the cell. They relax too little within the cell for the phonons' energy to be told from noise, but by a classical estimate the band is 0.17 eV wide at half its height at 300 K. As it came, that energy is 21 meV, for a Huang–Rhys factor of 4.6, which is only for information. The two states' parabolas cross 0.53 eV up, which is the classical barrier to capture without light. Any error in HSE06's gap passes into these energies. This isn't the light of a transition within Au's own d or f shells, which wasn't calculated. With so little relaxation the barrier can't be told from noise either. This hybrid's light, as it's calculated here, wasn't checked against measurement.", "Where Au has a partly filled d or f shell, its levels are less sure, since its starting structures and spins come from semilocal functionals, and a hybrid too can misplace such a shell. That near the conduction-band bottom, and at so high a charge, (−1/−2) may not lie in the gap at all, given the error of the correction for the cell's size."], "on DD-RSH-CAM": ["Our DFT code then relaxed the perfect cell and nine of the defect's structures in DD-RSH-CAM, on the same lattice but without dispersion forces. The perfect cell's atoms hardly moved. The valence-band top and the gap of 1.15 eV are DD-RSH-CAM's by our DFT code for the crystal's own cell, whose atoms were relaxed likewise, but on a k-mesh and with its symmetry kept. That hardly changed the gap. DD-RSH-CAM's share of exact exchange falls from 100% at short range to 9% at long range, which is the inverse of the crystal's electronic permittivity, and is half way between at 0.4 Å.", "At each structure's end our DFT code searched for a lower electronic state, with the net spin free. The atoms were held in that search, so it can miss a state that is lower only once they have moved. For the states that count it found none more than 0.03 eV lower.", "With r²SCAN+rVV10, VASP also relaxed the states that are stable or nearly so in a larger supercell, of 96 atoms whose images lie 14.6 Å apart, and corrected them likewise. That changed their energies by −0.19 eV at 0, −0.10 eV at −1 and 0.00 eV at −2. In that cell they and the perfect crystal were last relaxed with four k-points in place of one, which by itself changed their energies by up to 0.02 eV. One more state was run in that cell, but at a charge of +1, a carrier that was held in the first cell didn't stay localised there by our test, which can be too strict, so its energy is less sure. DD-RSH-CAM wasn't run in that cell, and its energies at those charges are given the same changes. Any other charge takes the change of the nearest one that was repeated.", "As the Fermi level rises through the gap, the defect's charge goes from 0 to −1, then −2. (0/−1) lies 0.58 eV above the valence-band top and 0.57 eV below the conduction-band bottom. (−1/−2) lies 1.00 eV above the valence-band top and 0.16 eV below the conduction-band bottom. No positive state was found to be stable in the gap (though the crossing (+1/0) lies only 0.12 eV inside the valence band).", "Counting from the valence-band top, the study from r²SCAN+rVV10's energies, in HSE06's gap of 1.0 eV, has (0/−1) at 0.61 eV; (−1/−2) at 1.02 eV. That puts (0/−1) 0.43 eV and (−1/−2) 0.02 eV below HSE06's conduction-band bottom.", "At a charge of 0, it has 4 As at 2.53 Å, where In had 4 As at 2.63 Å. At a charge of −1, with one unpaired electron and 63% of the atoms' spin on one Au and four As, it has 4 As at 2.54 Å, where In had 4 As at 2.63 Å. At a charge of −2, it has 4 As at 2.53 to 2.55 Å, where In had 4 As at 2.63 Å.", "The defect's own relaxation in DD-RSH-CAM gained 0.01 eV at +4, 0.01 eV at +3, 0.01 eV at +2, 0.00 eV at +1, 0.00 eV at 0, 0.00 eV at −1 and 0.01 eV at −2.", "At a charge of −1 the defect can capture a hole from the valence-band top, which frees 0.58 eV. The atoms then move, by 1.9 amu^½ Å in mass-weighted distance, and give 0.10 eV to phonons, so the emission peaks at 0.48 eV. Of that relaxation, 0.03 eV is the correction for the cell's size, mostly for the ions' polarisation beyond it. The motion and its forces are only those within the cell. They relax too little within the cell for the phonons' energy to be told from noise, but by a classical estimate the band is 0.17 eV wide at half its height at 300 K. As it came, that energy is 21 meV, for a Huang–Rhys factor of 4.8, which is only for information. The two states' parabolas cross 0.57 eV up, which is the classical barrier to capture without light. Any error in DD-RSH-CAM's gap passes into these energies. This isn't the light of a transition within Au's own d or f shells, which wasn't calculated. With so little relaxation the barrier can't be told from noise either. This hybrid's light, as it's calculated here, wasn't checked against measurement.", "Where Au has a partly filled d or f shell, its levels are less sure, since its starting structures and spins come from semilocal functionals, and a hybrid too can misplace such a shell. That near the conduction-band bottom, and at so high a charge, (−1/−2) may not lie in the gap at all, given the error of the correction for the cell's size."]}, "run_times": ["HSE06 single point, with a search for lower states, in our DFT code, 2 runs (48 atoms): 156 to 197 s each on 8 vCPUs (AMD EPYC).", "HSE06 relaxation, with a search for lower states, in our DFT code, 10 runs (48 atoms): 168 to 1,635 s each on 8 vCPUs (AMD EPYC, Intel Xeon).", "HSE06 band edges of the host in our DFT code, 2 runs (8 atoms): 11 to 29 s each on 16 vCPUs (AMD EPYC, Intel Xeon).", "HSE06 relaxation of the host's own cell in our DFT code (8 atoms): 22 s on 8 vCPUs (Intel Xeon).", "DD-RSH-CAM single point, with a search for lower states, in our DFT code, 2 runs (48 atoms): 239 to 288 s each on 8 vCPUs (Intel Xeon).", "DD-RSH-CAM relaxation, with a search for lower states, in our DFT code, 10 runs (48 atoms): 293 to 2,127 s each on 8 vCPUs (AMD EPYC, Intel Xeon).", "DD-RSH-CAM band edges of the host in our DFT code, 2 runs (8 atoms): 16 to 19 s each on 16 vCPUs (AMD EPYC, Intel Xeon).", "DD-RSH-CAM relaxation of the host's own cell in our DFT code (8 atoms): 57 s on 8 vCPUs (Intel Xeon).", "HSE06 single point of a reference in our DFT code, 2 runs (1 atoms): 9 to 15 s each on 8 vCPUs (AMD EPYC).", "r²SCAN+rVV10 single point, with a search for lower states, in our DFT code, 4 runs (48 atoms): 82 to 179 s each on 8 vCPUs (AMD EPYC, Intel Xeon).", "r²SCAN+rVV10 single point of a reference in our DFT code, 2 runs (1 atoms): 3 to 5 s each on 8 vCPUs (AMD EPYC).", "G₀W₀ of the host in our DFT code (8 atoms): 12 s on 16 vCPUs (AMD EPYC).", "G₀W₀ of a doped supercell in our DFT code, 2 runs (48 atoms): 80 to 186 s each on 16 vCPUs (AMD EPYC, Intel Xeon)."]}